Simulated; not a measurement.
{"formula": "MgIrF6", "space_group": "R-3", "property": "lattice thermal conductivity", "of": {"temperature_K": 600}, "method": {"name": "the phonons' Boltzmann equation with three-phonon, four-phonon and isotope scattering but none by spins, and wave-like tunnelling between branches, on forces from r²SCAN", "program": "The DFT code, phono3py 4.13 and FourPhonon 1.3, with our own scripts for the force constants", "known_error": "Our test against measurement left out runs that failed such a check."}, "notes": ["The crystal is taken as perfectly ordered, and any mixing of its elements on one kind of site, as in a solid solution, would usually lower the conductivity, and greatly if their masses differ widely.", "The forces are those of the ferromagnetic state that was calculated, at 0 K. Heat that the spins carry is left out, and so is their scattering of phonons. That scattering would lower the lattice's part, above all where the spins are disordered. In our test at 300 K, MnF₂, MnO and MnTe, and NiO and Fe₂O₃ with a U, came out at 0.7 to 1.4 times their measured conductivities, but Cr₂O₃ at 3.4 times.", "Wavevectors q are in the reciprocal axes of the conventional cell.", "The values leave out spin–orbit coupling.", "The remaining notes are on the crystal's structure and ground state.", "With spin–orbit coupling a gap in r²SCAN is usually too narrow, so it needn't be nearer the real one than the gap without.", "The magnetic orders were compared without spin–orbit coupling, which is strong on Ir, and can change which is lowest.", "r²SCAN can choose the wrong magnetic order, or give one to a crystal that really has none."], "caution": "Some of these results are doubtful; see the notes after them.", "values": {"conductivity_W_per_m_K": null}, "structure": {"cell": {"a": 5.025, "c": 13.673}, "sites": [["Mg", "3a", 0, 0, 0], ["Ir", "3b", 0, 0, 0.5], ["F", "18f", 0.0059, 0.3696, 0.2498]], "relaxed_in": "r²SCAN", "starting_structure": "a calculated one, made by putting other elements into a structure from the Materials Project or the Crystallography Open Database and relaxing it with the learned potential PET-OMat"}, "ground_state": {"method": "r²SCAN", "program": "dft", "energy_above_hull_meV_per_atom": 0, "magnetic_order": "ferromagnetic", "kind_of_order_is_decided_in_this_method": false}, "notes_on_the_results": {"notes": ["The conductivity isn't settled, since the fitted force constants miss the cubic forces by 25.2%, where the limit is 25%. That is a failure of the fit, which in a magnet or a metal can come of the electrons changing their state as the atoms move.", "The solution itself came to 3.73 W/(m K), as a mean over directions. That and the figures below may be far off, and count as no values. The force constants were fitted to the forces in 170 randomly displaced supercells, with Born charges found by perturbation theory with PBEsol+U, on the crystal as relaxed in that, with a U of 2.5 eV on Ir.", "By direction, the solution came to 3.38 W/(m K) in the plane of a and b, and 4.42 along c.", "The heat capacity is 3.15 MJ/(m³ K). In displacements as large as classical thermal motion's, the cubic forces are 26% of the harmonic ones. The strongest bonds set that figure, which says little of a loosely held atom. Over all the modes, most of which carry little heat, the phonons' widths are on average 6.5% of their frequencies. Four-phonon collisions make 16% of the scattering of those that carry the heat.", "Half of the heat is carried by phonons below 60 cm⁻¹, and nine tenths below 224, in a spectrum that reaches 657 and whose widest gap runs from 318 to 355. Half is carried by free paths of over 11 nm, in modes that hold 2.0% of the heat capacity. Half is carried by phonons that are faster than 2.8 km/s, and half by those that live longer than 4.1 ps. These medians follow whichever modes still carry the heat, so more scattering can raise them.", "By frequency, in steps of 50 cm⁻¹ from zero, the shares of the heat are 39, 43, 4, 3, 4 and 5%, with 4% above 300. By branch, counted from the lowest at each wavevector, the first 6 carry 36, 29, 19, 0, 1 and 2%, and the other 18 together 13%.", "These are the 8 modes with the largest shares of the heat on this mesh of 1,089 wavevectors, each with its number of equivalent wavevectors, its frequency, speed and lifetime, and their joint share: branch 1 at q = (1/11, 0, 0), ×6, 16 cm⁻¹, 3.6 km/s, 28 ps, 4.2%; branch 2 at q = (1/11, 0, 0), ×6, 17 cm⁻¹, 3.6 km/s, 25 ps, 3.8%; branch 3 at q = (1/11, 0, 0), ×6, 27 cm⁻¹, 4.4 km/s, 11 ps, 2.4%; branch 2 at q = (0, 1/11, 1/3), ×6, 23 cm⁻¹, 2.9 km/s, 16 ps, 1.5%; branch 3 at q = (0, 0, 1/3), ×2, 33 cm⁻¹, 4.0 km/s, 17 ps, 1.4%; branch 3 at q = (1/11, 0, 1/3), ×6, 42 cm⁻¹, 3.9 km/s, 7.3 ps, 1.3%; branch 2 at q = (2/11, 0, 0), ×6, 35 cm⁻¹, 3.6 km/s, 10 ps, 1.2%; branch 2 at q = (1/11, 1/11, 1/3), ×6, 35 cm⁻¹, 3.6 km/s, 9.5 ps, 1.1%. The modes nearest Γ also stand for the longer waves that the mesh misses, so their shares, and those of the lowest frequencies, depend on the mesh. The four-phonon rates are sampled at random, so the lifetime and share of a mode that is scattered mostly that way can be far off.", "It would be 17% higher without four-phonon scattering, the same with one isotope of each element, and the same by relaxation times, which treat every collision as resisting the flow. Tunnelling between modes gives 14% of it, or 0.51 W/(m K), which is left out of the shares of the heat above. Our own correction for the longest sound waves, which phono3py's mesh samples poorly, gives 7% of the conductivity. In grains of 100 nm, whose walls scatter every phonon, it is 3.23 W/(m K), or 87% as much. That includes 0.51 W/(m K) of tunnelling, which was calculated again with the walls' scattering added to the modes' widths. Of the heat in those grains, tunnelling aside, half is carried below 65 cm⁻¹ and nine tenths below 249, and the lowest three branches carry 81%. With tunnelling, the conductivity within such a grain is 2.93 W/(m K) along a, 2.93 along b and 3.81 along c. Tunnelling isn't calculated again for the mean values without four-phonon scattering and with one isotope of each element, but is held at 0.51 W/(m K).", "By the fitted force constants, the lowest optical mode at Γ is 132 cm⁻¹, with 100% of its kinetic energy on F; and the lowest mode of the waves that double the cell, at q = (0, 1/2, 1), is 63 cm⁻¹, with 65% of its kinetic energy on Ir and 28% on F. A mode can be low because its atoms are heavy, so these shares needn't show which atom is held most loosely.", "At 600 K its phonons are strongly damped. Heat then also shifts their frequencies, which is left out, and can change the value by a third or more.", "A separate calculation of its harmonic spectrum, by frozen waves, found no imaginary mode at its own wavevectors.", "The remaining notes are on the crystal's structure and ground state.", "The magnetic order is undecided, since the lowest states are too close to rank with confidence.", "The gap depends on the order: in r²SCAN and on the same k-points, another state, with opposed spins and no net moment, has a gap that is 0.06 eV wider.", "Without a U, the gap in r²SCAN of a compound with moments on an open d shell can be several times too narrow.", "Spin–orbit coupling takes the ground state's largest spin moment from 0.52 to 0.31 μB."]}, "run_times": {"this_property": ["Drawing of randomly displaced supercells: 2 s on 4 vCPUs (AMD EPYC).", "r²SCAN single point, 78 runs (spin-polarised): from 22 s (24 atoms, 60 k-points) to 2.4 min (40 atoms, 36 k-points) on 16 vCPUs, summing to 83 min.", "r²SCAN single point, 81 runs (spin-polarised): from 39 s (24 atoms, 60 k-points) to 9.4 min (40 atoms, 36 k-points) on 4 vCPUs, summing to 4.4 h.", "r²SCAN single point, 15 runs (spin-polarised): from 4 s (32 atoms, 45 k-points) to 8 s (40 atoms, 98 k-points) on one H100 GPU, summing to 75 s.", "PBEsol+U single point, 6 runs (8 atoms, spin-polarised): from 3 s (4×4×4 k-mesh, light settings) to 6 s (432 k-points) on 4 vCPUs, summing to 28 s.", "PBEsol+U search for the lowest filling of the orbitals, 2 runs (8 atoms, 3×3×3 k-mesh, spin-polarised, light settings): 1 to 10 s each on 4 vCPUs.", "PBEsol+U relaxation (8 atoms, 6×6×6 k-mesh, spin-polarised, 8 steps): 11 s on 4 vCPUs (AMD EPYC).", "PBEsol+U single point with band energies, 2 runs (8 atoms, 432 k-points, spin-polarised): 9 s (bands at 50 k-points) and 39 s (bands at 247 k-points) on 4 vCPUs (Intel Xeon).", "PBEsol+U DFPT permittivity and Born charges with their ground state (8 atoms, 6×6×6 k-mesh, 6×6×6 k-mesh for the field's response in a reduced basis, 8×8×8 k-mesh for the sum of the electric susceptibility, spin-polarised): 18 min on 4 vCPUs (AMD EPYC 7571).", "phono3py and FourPhonon, phonon Boltzmann transport with three-phonon scattering and randomly sampled four-phonon processes, after a fit of force constants to given forces (8 atoms, 1,089 three-phonon q-points): 3.2 min on 16 vCPUs (AMD EPYC).", "Together these used 42 vCPU-hours and 75 s of an H100."]}}